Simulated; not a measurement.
{"formula": "CaCoRuP2", "space_group": "I-4m2", "property": "Mössbauer parameters", "of": {"nucleus": "99Ru"}, "method": {"name": "r²SCAN", "program": "dft", "known_error": "In our tests its isomer shifts missed 11 measured ones by 0.06 mm/s on average, of a range of 1.9."}, "notes": ["The parameters are for atoms at rest. Velocities are for the γ ray of 89.4 keV. The coupling is eQVzz, for the excited level's tabulated quadrupole moment Q of +231 mb (Stone, IAEA, INDC(NDS)-0833, 2021).", "The isomer shift is against Ru metal, from the density at the nucleus by a straight line that is fitted to the measured shifts of 11 sites. Four of those are complex ions, which we calculated in salts of our own choice. We haven't compared this nucleus's calculated couplings with measured ones.", "The remaining notes are on the crystal's structure and ground state.", "r²SCAN puts the magnetic metals Cr, Fe and Co too low in energy beside many of their compounds, so one that has been made can seem unstable, most of all where that element is among its competing phases."], "values": {"sites": {"Ru": {"isomer_shift_mm_per_s": -0.27, "quadrupole_coupling_mm_per_s": 0.17, "Vzz_1e21_V_per_m2": 2.15, "asymmetry": 0, "Vzz_axis": "along c"}}}, "structure": {"cell": {"a": 3.828, "c": 10.902}, "sites": [["Ca", "2a", 0, 0, 0], ["Co", "2c", 0, 0.5, 0.25], ["Ru", "2d", 0, 0.5, 0.75], ["P", "4e", 0, 0, 0.36]], "relaxed_in": "r²SCAN", "starting_structure": "a calculated one from the Open Quantum Materials Database"}, "ground_state": {"method": "r²SCAN", "program": "dft", "energy_above_hull_meV_per_atom": 39, "magnetic_order": "none"}, "notes_on_the_results": {"notes": ["By Löwdin's projections, Ru's d orbitals hold 7.52 electrons, and dxy + dx²−y² − (dxz + dyz)/2 − dz² is −0.17, with z along the axis of Vzz. These counts move charge from anions to cations, so they compare only between sites with like neighbours, and to about 0.03 electron. A positive imbalance makes Vzz more positive, but uneven p orbitals, which aren't counted, often outweigh it."]}, "run_times": {"this_property": ["r²SCAN single point with electric field gradients, 2 runs (5 atoms): 25 s (2,304 k-points) and 47 s (5,400 k-points) on 4 vCPUs (AMD EPYC).", "r²SCAN single point (5 atoms, 1,125 k-points): 20 s on 4 vCPUs (AMD EPYC).", "Together these used 6.1 vCPU-minutes."]}}